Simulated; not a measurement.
{"series": "On bare rutile SnO₂(110), one Sn atom takes 2 of an anionic ligand", "what_changes": "the ligand", "about": "These values are gathered from the members' own records, and the series may have further members that aren't given here. A pair of members is compared in the methods that have both. The methods disagree on it if two put it in opposite orders, each by more than any stated margin, and it's otherwise too close to tell if one is within that margin. Signs are counted likewise. A percentage is null where the mean size is within the margin. Agreement between methods doesn't show that they're right.", "quantities": [{"quantity": "the energy to take up the last ligand from its acid, in eV", "methods_and_checks": ["A model of a step in thermal atomic layer etching. Materials and reagents are varied systematically, so this pair needn't be a known or workable etch. Each value is the energy of its equation's right side less the left, so a large positive one is a very unfavourable step. What isn't in square brackets is a gas. Each gas is the one written molecule, though some would condense or form dimers, as those of Al and Ga do strongly. Plane-wave PAW DFT, with no zero-point terms. Learned potentials proposed the structures, r²SCAN+rVV10 converged them, and any other method is a single point on those. RPBE has no dispersion term, so can put a state that dispersion binds, as it does a large adsorbed molecule, far too high. This sort missed our check against whether acetylacetone etches oxide powders continuously, a little or not at all, which tests only an order. Over 9 cases, the energy of an atom's whole removal from one flat face in r²SCAN+rVV10 put 7 of 20 like pairs (35%) in the measured order, where the mark was 75% and chance gives 50%. So these energies alone don't tell which oxides an acid etches. No other acid was tested. Split afterwards, 4 of 6 pairs of one valence were right, but only 3 of the other 14. The likely reason is that these energies lack the entropy of the gas that is used up, and so favour a metal that takes more ligands. With two or more ligands on the atom, one search alone can miss a far lower form. "], "members": [{"member": "CF₃COO", "note": "No reliable value was found."}, {"member": "CH₃COO", "note": "[Sn with 1 CH₃COO, 1 H] + CH₃COOH → [Sn with 2 CH₃COO, 2 H]. By a learned potential, the surface with 2 CH₃COO on its Sn atom and 2 H on its O atoms is metastable by about 0.5 eV. Its own record lists a doubt.", "r²SCAN+rVV10": -1.94, "HSE06-D3(BJ)": -1.77, "rev-vdW-DF2": -1.58, "RPBE": -0.44, "ωB97M-V": -1.98}, {"member": "Me₂amd", "note": "[Sn with 1 Me₂amd, 1 H] + H(Me₂amd) → [Sn with 2 Me₂amd, 2 H]. Me₂amd is N,N'-dimethylacetamidinate. By a learned potential, the surface with 2 Me₂amd on its Sn atom and 2 H on its O atoms is metastable by about 2.2 eV. Its own record lists a doubt.", "r²SCAN+rVV10": -0.64, "HSE06-D3(BJ)": -0.48, "rev-vdW-DF2": -0.38, "RPBE": 1.4}, {"member": "OCH₃", "note": "[Sn with 1 OCH₃, 1 H] + CH₃OH → [Sn with 2 OCH₃, 2 H]. With 2 OCH₃, 1 of the surface's own O has changed site. That state's energy includes this, on which the methods can differ much. By a learned potential, the surface with 2 OCH₃ on its Sn atom and 2 H on its O atoms is metastable by about 1.6 eV. Its own record lists a doubt.", "r²SCAN+rVV10": -0.16, "HSE06-D3(BJ)": -0.03, "rev-vdW-DF2": 0.09, "ωB97M-V": -0.18}, {"member": "OiPr", "note": "[Sn with 1 OiPr, 1 H] + iPrOH → [Sn with 2 OiPr, 2 H]. OiPr is isopropoxide. By a learned potential, the surface with 2 OiPr on its Sn atom and 2 H on its O atoms is metastable by about 1.8 eV. Its own record lists a doubt.", "r²SCAN+rVV10": -0.25, "HSE06-D3(BJ)": 0.0, "rev-vdW-DF2": -0.32, "RPBE": 0.49, "ωB97M-V": -0.21}, {"member": "SCH₃", "note": "[Sn with 1 SCH₃, 1 H] + CH₃SH → [Sn with 2 SCH₃, 2 H]. With 2 SCH₃, 1 proton lies under the surface, and no way there was calculated. So that state's energy isn't that of binding on top. By a learned potential, the surface with 2 SCH₃ on its Sn atom and 2 H on its O atoms is metastable by about 1.8 eV. Its own record lists a doubt.", "r²SCAN+rVV10": -0.65, "HSE06-D3(BJ)": -0.53, "rev-vdW-DF2": -0.75, "RPBE": 0.06}, {"member": "acac", "note": "[Sn with 1 acac, 1 H] + Hacac → [Sn with 2 acac, 2 H]. With 2 acac, 1 proton lies under the surface, and no way there was calculated. So that state's energy isn't that of binding on top. acac is acetylacetonate. By a learned potential, the surface with 2 acac on its Sn atom and 2 H on its O atoms is metastable by about 2.6 eV. Its own record lists a doubt.", "r²SCAN+rVV10": -0.22, "HSE06-D3(BJ)": 0.03, "rev-vdW-DF2": -0.15, "RPBE": 1.07}, {"member": "acnac", "note": "[Sn with 1 acnac, 1 H] + Hacnac → [Sn with 2 acnac, 2 H]. With 2 acnac, 1 proton lies under the surface, and no way there was calculated. So that state's energy isn't that of binding on top. acnac is 4-iminopent-2-en-2-olate. By a learned potential, the surface with 2 acnac on its Sn atom and 2 H on its O atoms is metastable by about 2.0 eV. Its own record lists a doubt.", "r²SCAN+rVV10": -0.2, "HSE06-D3(BJ)": 0.05, "rev-vdW-DF2": -0.2, "RPBE": 1.08}, {"member": "dmae", "note": "No reliable value was found."}, {"member": "tfac", "note": "[Sn with 1 tfac, 1 H] + Htfac → [Sn with 2 tfac, 2 H]. With 2 tfac, 1 proton lies under the surface, and no way there was calculated. So that state's energy isn't that of binding on top. tfac is trifluoroacetylacetonate. By a learned potential, the surface with 2 tfac on its Sn atom and 2 H on its O atoms is metastable by about 2.5 eV. Its own record lists a doubt.", "r²SCAN+rVV10": -0.27, "HSE06-D3(BJ)": 0.03, "rev-vdW-DF2": 0.0, "RPBE": 1.51, "ωB97M-V": -0.37}]}]}